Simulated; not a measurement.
{"formula": "TiSb2", "space_group": "Pnma", "property": "plasma frequency and Fermi velocity", "method": {"name": "r²SCAN", "program": "The DFT code and BoltzTraP2 26.3.1", "known_error": "In our tests on 28 metals, its plasma frequencies missed the measured ones by 13% in the median and were mostly too high, most of all in the magnets Fe and FeSn, at 1.7 and 2.6 times the measured."}, "notes": ["BoltzTraP2 interpolated the bands from 156 irreducible k-points. The sums over the Fermi surface are at 300 K, without spin–orbit coupling. The plasma frequency is Drude's, unscreened. All electrons are taken to have one mean free path λ, which isn't calculated. Correlations that make electrons heavier are left out."], "structure": {"cell": {"a": 7.313, "b": 3.904, "c": 9.229}, "sites": [["Ti", "4c", 0.2447, 0.25, 0.1604], ["Sb", "4c", 0.0589, 0.25, 0.8508], ["Sb", "4c", 0.137, 0.25, 0.4532]], "relaxed_in": "r²SCAN", "starting_structure": "a guess, made by putting other elements into a known structure and scaling its cell"}, "values": {"plasma_frequency_eV": 1.67, "rms_fermi_velocity_1e5_m_per_s": 3.33, "resistivity_times_mean_free_path_1e-16_ohm_m2": 65.3, "lowest_plasma_frequency_eV": 1.45, "highest_plasma_frequency_eV": 1.85, "resistivity_times_mean_free_path_along_best_axis_1e-16_ohm_m2": 48.3, "resistivity_times_mean_free_path_along_worst_axis_1e-16_ohm_m2": 99.3}, "ground_state": {"method": "r²SCAN", "program": "dft", "energy_above_hull_meV_per_atom": 66, "magnetic_order": "none"}, "notes_on_the_results": {"notes": ["The plasma frequency is 1.85 eV along b, 1.68 along a and 1.45 along c, with a root mean square of 1.67. On their own k-mesh, these sums have 0.21 states per eV and atom at the Fermi level.", "The resistivity times λ is 48.3 × 10⁻¹⁶ Ω m² along b, 65.9 along a and 99.3 along c, with a harmonic mean of 65.3.", "The remaining notes are on the crystal's structure and ground state.", "The crystal lies 66 meV per atom above another structure of this formula, a measured one (COD 8100156) in space group I4/mcm."]}, "run_times": {"this_property": ["r²SCAN single point with band energies, 3 runs (12 atoms, 168 k-points): from 11 s (bands at 60 k-points) to 20 s (bands at 320 k-points) on 16 vCPUs (Intel Xeon), summing to 48 s.", "BoltzTraP2, band interpolation and Boltzmann transport, 2 runs (12 atoms, 10 bands): 2 s (60 irreducible k-points) and 2 s (156 irreducible k-points) on 4 vCPUs (AMD EPYC).", "Together these used 13 vCPU-minutes."]}}